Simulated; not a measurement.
{"defect": "a dangling bond on Si, backed by two Ge and one Si", "passivant": "Br", "place": "0.6 Å into the Si₀.₇₅Ge₀.₂₅ from interface 4, the lower (001) face of Si₀.₇₅Ge₀.₂₅ under SiO₂", "stack": "HfO₂/SiO₂ on Si₀.₇₅Ge₀.₂₅(001)", "series": ["one dangling bond's passivants (at H116, a dangling bond on Si, backed by two Ge and one Si) in a stack of HfO₂/SiO₂ on Si₀.₇₅Ge₀.₂₅(001), by the passivant", "Br on the dangling bonds in a stack of HfO₂/SiO₂ on Si₀.₇₅Ge₀.₂₅(001)"], "model": "The clean cell has 289 atoms and is 10.9 × 10.9 Å in the plane. It repeats 16 Å of Si₀.₇₅Ge₀.₂₅, 6 Å of amorphous SiO₂, 10 Å of amorphous HfO₂ and 6 Å of amorphous SiO₂, with no vacuum. The cell is a periodic stack of 16 Å of Si₀.₇₅Ge₀.₂₅(001), at Si's r²SCAN lattice in the plane, and 10 Å of amorphous HfO₂, of about 9.5 g/cm³, with 6 Å of amorphous SiO₂ between them on each side. The alloy is ordered, and its outermost plane on each face is all Si. The channel's two faces have 24 Si–O and 4 Si–H bonds, and 2 Si–Si between their own atoms. The film has just enough oxygen to close every shell. The learned potentials NEP89 and PET-MAD melted the film and cooled it over about 160 ps, with restraints that kept the faces' chosen bonds, the layers and a small dipole, and kept it from crystallising. It was chosen from several such quenches for a clean gap and a weak field in the channel, in r²SCAN, as HfO₂/SiO₂ on Si(001), whose elements were then changed. r²SCAN made and undid 12 defects in it, to let it settle, and relaxed its atoms and its period. A real interface has many local structures, and this is only one model.", "method": "Plane-wave PAW DFT in our DFT code, with waves that fade out about a cutoff of 510 eV and end at 561, the one k-point (¼, ¼, ¼) and 0.01 eV of Gaussian smearing. The meta-GGA r²SCAN and the screened hybrid HSE06 each relaxed all the atoms, at a fixed lattice. The learned potential PET-MAD, which knows no charge, relaxed 11 starts of the bare defect and 40 with the passivant, and proposed their forms. Rough neutral single points, and then the relaxed states' orbitals, suggested which charges could be stable with the Fermi level between about -1.6 and 2.5 eV on HSE06's scale below. No charge past ±4 was tried, nor past ±2 in a cell that differs from the clean one only by an O atom or an added H. r²SCAN relaxed the likeliest forms, and any that were built by rule, with the charge +1, 0 or −1 when bare and 0 with the passivant. In each charge that the passivated one held, it also relaxed any new form among the lowest two that another learned potential found from those forms and 32 or more distortions. For the passivated defect that search had two rounds, whose starts and forms are counted together, repeats included. The second had more and other distortions, and handed up to twice as many forms to r²SCAN. HSE06 relaxed the lowest of them, and further starts. Each charge's lowest state was then solved again with a free spin and a search for lower electronic states. A charge counts only if it stays at the defect, and its periodic images are removed by this study's own solution of Komsa and Pasquarello's model for layered dielectrics. The single points are only of the charges that HSE06 holds. So small a cell can't show a shallow level. A layer's band edges are calculated apart, in the same functional on a k-mesh, and lined up by the potential at its inner atoms. They are the bulk material's, and lack a thin layer's confinement, though a monolayer's are those of the lone sheet. A crystal's have r²SCAN's shift from spin–orbit coupling, which nothing else has, and a glass's lie in the tails of its bands. No energy has vibrations or temperature.", "known_errors": "Against 10 measured activation energies of H₂'s reaction with dangling bonds and of the H's loss, with zero-point terms, HSE06 was 0.35 eV off on average (16% of their size). That missed our marks, but beat predicting no change between like cases. The others' mean misses were: HISS 0.36 eV (17%), r²SCAN 0.39 eV (18%). At the Si and Ge of a channel, its barriers counted from H₂ in the gas were on average 0.33 eV too low (21%), and its energies to free an H atom 0.48 eV too high (18%). Some of the measured barriers count from H₂ dissolved in the oxide, which could move that first error by 0.1 eV (6%) either way. Those are all in Si, SiGe, SiC or SiO₂, and no other material's, passivant's or step's energy was checked. r²SCAN's anharmonic X–H stretches were on average 2.6% from 12 measured ones, some of them on free surfaces. That failed our check, as it did no better between like cases than predicting no change. Against 10 measured levels of dangling bonds at Si and SiC under SiO₂, HSE06 was 0.58 eV off on average (28% of the gap). That failed our check, as it did no better between like cases than predicting no change. On Si its +1/0 levels were on average 0.31 eV too low (28%), and its 0/−1 levels 0.13 eV too high (12%). On SiC those of a C adatom over a second-layer C, which may not be the measured centre, were 2.01 eV too high (62%). Against 46 measured levels of main-group defects in bulk crystals, placed in the middle of such stacks' channels, HSE06 gave a value for 43, and was 0.13 eV off on average (7% of the gap). That missed our marks, but beat predicting no change between like cases. Against 24 measured levels of transition metals placed likewise, HSE06 was 0.18 eV off on average (13% of the gap). That passed our check. Against 9 measured levels in insulators, which are less surely assigned, HSE06 gave a value for 7, and was 0.54 eV off on average (8% of the insulator's calculated gap), mostly too low. That missed our marks, but beat predicting no change between like cases. Against 36 measured valence offsets at insulators, HSE06 was 0.73 eV off on average (36% of their size), mostly too low. That missed our marks, but beat predicting no change between like cases. HSE06's isotropic hyperfine couplings were a median of 22% from 9 measured ones. That missed our marks, but beat predicting no change between like cases. This stack's HSE06 barrier for holes from amorphous HfO₂ into amorphous SiO₂, as a mean over its interfaces, is 0.54 eV (53%) under the median of 2 laboratories' measurements. A 4×4 k-mesh moved r²SCAN's formation energies of seven defects by up to 0.03 eV (about 1%) in a stack on Si that is 12 Å wide, and a Si vacancy's by 0.18 eV (about 5%) in one of 11 Å. The search for forms had one round unless the method says two, and it can miss a lower one, above all in a glass. After one round, a harder search put some charge over 0.1 eV lower in r²SCAN in 18 of 70 random defects, by 0.55 eV on average (19% of those formation energies) and up to 1.3. After two, a third round did so in 8 of 50 others, by 0.47 eV on average (23% of those formation energies) and up to 1.0. A state with fewer than two unpaired electrons had our DFT code's light search for lower electronic states, and its standard one lowered none of 180 such states. In 139 defects, VASP's r²SCAN levels on the same structures differed by 0.02 eV on average (0.8% of the first layer's HSE06 gap). In 73 cases drawn at random, a wider search from another seed found a passivated form over 0.1 eV lower in r²SCAN for 21, by up to 3.44 eV (74% of its binding energy). In 69 cases, VASP's r²SCAN binding energy on the same structures differed by 0.03 eV on average (0.5%).", "notes": ["The stack was built round an H atom at this site, so a larger passivant may have less room than one that was there as the insulator grew.", "In each charge the search preferred forms in which the passivant stays as a cap on that atom. One with other bonds can be lower.", "Bare: At a level outside the gap of Si₀.₇₅Ge₀.₂₅, one of the two charges would in time give its carrier to those bands. It stays at the defect here, since this thin cell's gap is wider or its own atoms hold it.", "With the passivant: No other charge was run, as no form had an orbital at the defect that could take one in that range. This cell can't show a shallow level."], "conventions": "Edges, levels and orbitals count from each functional's own valence edge of Si₀.₇₅Ge₀.₂₅, where that layer comes nearest to the bare defect. A built-in field makes that edge vary with depth, which moves any energy that changes the charge. A binding energy is what it takes to remove the passivant, and a reaction energy is negative where passivation gives energy off. An energy at an edge or at mid-gap has the Fermi level there in Si₀.₇₅Ge₀.₂₅, and each defect in its lowest held charge. Atoms keep their numbers in the clean stack, added ones follow those, and z runs across the layers. Each near atom is at its periodic image nearest the defect, so a bond may cross the cell's edge. An IAO charge is an atom's charge in our DFT code's intrinsic atomic orbitals.", "band_edges_eV": {"HSE06": {"Si₀.₇₅Ge₀.₂₅": {"valence": 0.0, "conduction": 0.91}, "amorphous HfO₂": {"valence": -3.5, "conduction": 2.05}, "amorphous SiO₂": {"valence": -4.07, "conduction": 3.4}}, "HISS": {"Si₀.₇₅Ge₀.₂₅": {"valence": 0.0, "conduction": 1.17}, "amorphous HfO₂": {"valence": -3.94, "conduction": 2.42}, "amorphous SiO₂": {"valence": -4.61, "conduction": 3.93}}, "TASK": {"Si₀.₇₅Ge₀.₂₅": {"valence": 0.0, "conduction": 0.84}, "amorphous HfO₂": {"valence": -3.25, "conduction": 2.07}, "amorphous SiO₂": {"valence": -3.86, "conduction": 4.64}}, "r²SCAN": {"Si₀.₇₅Ge₀.₂₅": {"valence": 0.0, "conduction": 0.57}, "amorphous HfO₂": {"valence": -2.99, "conduction": 1.46}, "amorphous SiO₂": {"valence": -3.46, "conduction": 2.9}}, "G₀W₀ from HSE06, in the bulk crystal, on HSE06's scale, with no like correction to the defect's levels": {"known_error": "G₀W₀'s edges aren't shown to be better than the hybrids'. It has no vertex terms or vibrations, its gap of Si is 1.41 eV, or 26% over the 1.12 measured at room temperature, and a start from r²SCAN made seven crystals' gaps 6 to 15% narrower.", "Si₀.₇₅Ge₀.₂₅": {"valence": -0.55, "conduction": 0.63}}}, "binding_energy_eV": {"against a free Br atom": {"with both in charge 0": {"HSE06": 2.21, "HISS": 2.29, "r²SCAN": 2.43}, "at the valence edge": {"HSE06": 2.21, "HISS": 2.29, "r²SCAN": 2.43}, "at mid-gap": {"HSE06": 2.21, "HISS": 2.29, "r²SCAN": 2.42}, "at the conduction edge": {"HSE06": 1.78, "HISS": 1.92, "r²SCAN": 2.14}}}, "reaction_energy_at_mid-gap_eV": {"exchanging atoms with Br₂ molecules": {"HSE06": -1.07, "HISS": -1.22, "r²SCAN": -1.27}, "from HBr, giving off 1/2 H₂": {"HSE06": -0.53, "HISS": -0.66, "r²SCAN": -0.74}}, "effect on the gap of Si₀.₇₅Ge₀.₂₅": {"bare, it has a deep level in the gap; with the passivant, it is neutral across the gap": ["HSE06", "HISS", "r²SCAN"]}, "lowest_held_charges_as_the_Fermi_level_rises_through_that_gap": {"bare": {"HSE06": ["0", "−1"], "HISS": ["0", "−1"], "TASK": ["0", "−1"], "r²SCAN": ["0", "−1"]}, "passivated": {"HSE06": ["0"], "HISS": ["0"], "r²SCAN": ["0"]}}, "charge_transition_levels_eV": {"bare": {"+1/0": {"HSE06": -0.3, "HISS": -0.25, "TASK": -0.45}, "0/−1": {"HSE06": 0.49, "HISS": 0.81, "TASK": 0.43, "r²SCAN": 0.28}}, "passivated": "No deep level was found."}, "agreement_of_the_functionals": {"spread_of_the_binding_energy_at_mid-gap": "0.21 eV, or 10% of HSE06's binding energy", "all_give_the_reaction_with_the_elements_one_sign": true, "all_give_one_effect_on_the_gap": true}, "bare_at_mid-gap_in_HSE06": [{"charge": "0", "net_spin_moment_mu_B": 1, "atoms": [{"atom": "Si6", "bonds_angstrom": {"Ge16": 2.363, "Ge9": 2.365, "Si5": 2.393}, "bond_angles_degrees": [103.6, 106.4, 109.9], "iao_charge": -0.01, "iao_charge_in_the_clean_stack": 0.11}], "largest_move_of_a_host_atom_angstrom": {"within 5 Å": 0.12, "beyond": 0.08}, "hirshfeld_spins": {"Si6": 0.55}, "hyperfine_couplings_MHz": [{"atom": "Si6", "isotope": "Si-29", "isotropic": -297.1, "principal_values": [-434.2, -229.7, -227.4]}, {"atom": "Si21", "isotope": "Si-29", "isotropic": -46.2, "principal_values": [-53.0, -43.4, -42.1]}, {"atom": "Si22", "isotope": "Si-29", "isotropic": -39.2, "principal_values": [-46.0, -36.2, -35.3]}, {"atom": "Si5", "isotope": "Si-29", "isotropic": -11.0, "principal_values": [-23.6, -5.5, -3.7]}], "localised_orbitals": [{"eV": -0.62, "spin": "up", "filling": 1.0, "share_on_the_near_atoms": 0.65, "largest_shares": {"Si6": 0.32, "Ge16": 0.05, "Si21": 0.05}}, {"eV": 0.89, "spin": "down", "filling": 0.0, "share_on_the_near_atoms": 0.74, "largest_shares": {"Si6": 0.39, "Si5": 0.07}}], "included_correction_for_periodic_images_eV": 0.0}], "passivated_in_HSE06": [{"charge": "0", "net_spin_moment_mu_B": 0, "atoms": [{"atom": "Br290", "bonds_angstrom": {"Si6": 2.247}, "iao_charge": -0.17}, {"atom": "Si6", "bonds_angstrom": {"Br290": 2.247, "Ge16": 2.337, "Ge9": 2.339, "Si5": 2.447}, "bond_angles_degrees": [93.4, 96.9, 105.9, 109.7, 111.5, 137.7], "iao_charge": 0.2, "iao_charge_in_the_clean_stack": 0.11}], "new_bonds_angstrom": {"Si6–Br290": 2.25}, "largest_move_of_a_host_atom_angstrom": {"within 5 Å": 0.23, "beyond": 0.12}, "included_correction_for_periodic_images_eV": 0.0, "near_atoms_angstrom": {"Br290": [0.67, 0.6, -0.67], "Si6": [-0.67, -0.6, 0.67], "Ge9": [1.11, -1.54, 1.85], "Ge16": [-1.61, 1.2, 1.82], "O276": [0.56, -1.06, -3.12], "O111": [1.81, -2.58, -1.16], "Si5": [-2.33, -2.39, 0.43], "O213": [-1.3, 1.04, -2.92], "Si131": [-0.94, -0.44, -3.42], "Si243": [1.91, -1.92, -2.64], "O113": [3.01, 2.16, -1.22], "O180": [1.02, 3.23, -2.34], "O115": [-2.78, -3.02, -1.01], "Si3": [3.08, 2.9, 0.23], "Si21": [-2.99, -0.15, 3.16], "Si22": [-0.11, -2.99, 3.21], "Si203": [2.52, 2.71, -2.66], "O157": [2.46, 1.44, -3.66], "Si13": [-4.17, -1.43, 1.57]}}], "run_times": ["r²SCAN relaxation in our DFT code, 9 runs (288 to 289 atoms): 196 to 575 s each on 16 vCPUs (AMD EPYC, Intel Xeon).", "search of the defect's forms with the learned potential PET-MAD, 3 runs (288 to 289 atoms): 169 to 328 s each on 16 vCPUs (AMD EPYC, Intel Xeon).", "r²SCAN single point with a search for lower states in our DFT code, 7 runs (288 to 289 atoms): 196 to 568 s each on 32 vCPUs (AMD EPYC, Intel Xeon).", "r²SCAN rough single points on the proposed forms in our DFT code, 3 runs (288 to 289 atoms): 126 to 646 s each on 16 vCPUs (AMD EPYC, Intel Xeon).", "r²SCAN relaxation in our DFT code, 3 runs (288 atoms): 170 to 208 s each on 32 vCPUs (AMD EPYC).", "HSE06 relaxation in our DFT code, 2 runs (289 atoms): 572 to 642 s each on 32 vCPUs (AMD EPYC).", "HSE06 single point with a search for lower states in our DFT code, 4 runs (288 to 289 atoms): 74 to 87 s each on one H200.", "HSE06 relaxation in our DFT code, 2 runs (288 atoms): 27 to 47 s each on one H200.", "HSE06 relaxation in our DFT code (288 atoms): 37 s on one H100.", "HISS single point with a search for lower states in our DFT code, 3 runs (288 atoms): 84 to 104 s each on one H200.", "HISS single point with a search for lower states in our DFT code (289 atoms): 105 s on one H100.", "TASK single point with a search for lower states in our DFT code, 4 runs (288 to 289 atoms): 206 to 634 s each on 32 vCPUs (AMD EPYC).", "relaxations with a learned potential, and not DFT, 2 runs (289 atoms): 5 to 7 s each on one shared H100.", "HSE06 single point with a search for lower states in our DFT code (289 atoms): 82 s on one H100.", "HISS single point with a search for lower states in our DFT code (289 atoms): 2,281 s on 60 vCPUs (AMD EPYC)."]}